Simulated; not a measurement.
{"material": "amorphous B₂O₃ on GaN", "family": "amorphous insulators on GaN and silicon carbide", "design": {"channel": "GaN", "host": "B", "guest": null, "share": 0.2, "nitrogen": 0}, "what": "one periodic stack of amorphous B₂O₃ and GaN(0001), with two interfaces", "formula": "Ga120B56H18N120O93", "method": "Quenched from the melt with the learned potential PET-MAD, and partly relaxed in r²SCAN with the channel's inner planes held. The barriers use this stack's line-up, HSE06 edges for the channel, and dielectric-dependent PBE0 edges for the vibrating glass. The channel is two mirrored halves, whose backs are capped with hydrogen and face each other across a gap.", "check_against_measurements": {"summary": "Barriers for holes were compared with 18 photoemission values from three groups, mostly of simple oxides on GaN. A change of insulator within one group's values was 0.63 eV off, against 1.03 eV for predicting no change, but among the metal oxides alone it was hardly better than predicting no change. Barriers for electrons failed the same check (1.6 eV off, no better than no change), and oxynitrides, the interface's own dipole and the other properties are unchecked.", "properties": {"barrier for holes": {"bar": "missed, with an error in a change of 0.63 eV, where 0.5 was allowed and predicting no change gives 1.03", "least_change_taken_as_resolved": "0.65 eV"}}, "failed": {"barrier for electrons": "an error in a change of 1.63 eV, against a bar of 0.50 and 1.60 for predicting no change"}}, "known_limit": "Against 12 measured cases on GaN and SiC, ten of this method's conduction edges were within about 0.8 eV, as often high as low. MgO's was about 3 eV too low, and that of an oxide of Al and Ti 1.5 eV too high. So a change in the barrier for electrons between insulators was no better than predicting none.", "caveats": ["By our own rule, a cell is partly crystallised if its cations' strongest Bragg peak is over half a perfect crystal's. Glassy ones have 0.15 to 0.4 of it, and some lie between.", "The hybrid's gaps of these glasses can miss those of real films by about 2 eV either way. Silica's is 9.9 eV against a measured 8.9 (Afanas'ev and Stesmans, 2000), and MgO's barriers on GaN are 2.3 eV for holes and 0.1 for electrons, against a measured 1.2 and 2.8 (Supardan and colleagues, 2019)."], "quench_ps": 13.8, "partly_crystallised": false, "strongest_bragg_peak_of_the_cations": 0.125, "barriers_ev": {"electrons": 4.81, "holes": 2.42}, "r2scan_gap_at_one_k_point_ev": 2.063, "largest_force_left_ev_angstrom": 0.1, "structure_from_learned_potential": {"lattice_angstrom": [[9.567, 5.524, 0.0], [-9.567, 5.524, 0.0], [0.0, 0.0, 49.918]], "sites_fractional": [["Ga", 0.9946, 0.4938, 0.5607], ["Ga", 0.1612, 0.833, 0.5617], ["Ga", 0.9984, 0.9963, 0.5632], ["Ga", 0.1583, 0.3286, 0.5596], ["Ga", 0.331, 0.6661, 0.561], ["Ga", 0.3331, 0.1659, 0.5639], ["Ga", 0.4809, 0.4884, 0.5618], ["Ga", 0.661, 0.8278, 0.5585], ["Ga", 0.5018, 0.9965, 0.5634], ["Ga", 0.6621, 0.3263, 0.5622], ["Ga", 0.8165, 0.6639, 0.5643], ["Ga", 0.835, 0.163, 0.561], ["N", 0.1618, 0.6656, 0.5502], ["N", 0.3334, 0.9989, 0.5506], ["N", 0.1658, 0.1639, 0.5496], ["N", 0.322, 0.4973, 0.5479], ["N", 0.4963, 0.8311, 0.5471], ["N", 0.4959, 0.3291, 0.5497], ["N", 0.6507, 0.6552, 0.5482], ["N", 0.8319, 0.9924, 0.5489], ["N", 0.6672, 0.1616, 0.5492], ["N", 0.826, 0.4999, 0.5509], ["N", 0.9898, 0.8245, 0.5499], ["N", 0.9958, 0.3308, 0.5472], ["Ga", 0.1664, 0.6668, 0.5103], ["Ga", 0.3343, 0.0004, 0.5108], ["Ga", 0.167, 0.1659, 0.5104], ["Ga", 0.3325, 0.5003, 0.5094], ["Ga", 0.4995, 0.8336, 0.5091], ["Ga", 0.4992, 0.3325, 0.5104], ["Ga", 0.6648, 0.6646, 0.5097], ["Ga", 0.8339, 0.9993, 0.5099], ["Ga", 0.6666, 0.1654, 0.5103], ["Ga", 0.8317, 0.5005, 0.5109], ["Ga", 0.9979, 0.8317, 0.5106], ["Ga", 0.9996, 0.3331, 0.509], ["N", 0.0, 0.5, 0.4972], ["N", 0.1667, 0.8333, 0.4972], ["N", 0.0, 0.0, 0.4972], ["N", 0.1667, 0.3333, 0.4972], ["N", 0.3333, 0.6667, 0.4972], ["N", 0.3333, 0.1667, 0.4972], ["N", 0.5, 0.5, 0.4972], ["N", 0.6667, 0.8333, 0.4972], ["N", 0.5, 0.0, 0.4972], ["N", 0.6667, 0.3333, 0.4972], ["N", 0.8333, 0.6667, 0.4972], ["N", 0.8333, 0.1667, 0.4972], ["Ga", 0.0, 0.5, 0.458], ["Ga", 0.1667, 0.8333, 0.458], ["Ga", 0.0, 0.0, 0.458], ["Ga", 0.1667, 0.3333, 0.458], ["Ga", 0.3333, 0.6667, 0.458], ["Ga", 0.3333, 0.1667, 0.458], ["Ga", 0.5, 0.5, 0.458], ["Ga", 0.6667, 0.8333, 0.458], ["Ga", 0.5, 0.0, 0.458], ["Ga", 0.6667, 0.3333, 0.458], ["Ga", 0.8333, 0.6667, 0.458], ["Ga", 0.8333, 0.1667, 0.458], ["N", 0.1667, 0.6667, 0.4452], ["N", 0.3333, 1.0, 0.4452], ["N", 0.1667, 0.1667, 0.4452], ["N", 0.3333, 0.5, 0.4452], ["N", 0.5, 0.8333, 0.4452], ["N", 0.5, 0.3333, 0.4452], ["N", 0.6667, 0.6667, 0.4452], ["N", 0.8333, 1.0, 0.4452], ["N", 0.6667, 0.1667, 0.4452], ["N", 0.8333, 0.5, 0.4452], ["N", 0.0, 0.8333, 0.4452], ["N", 1.0, 0.3333, 0.4452], ["Ga", 0.1667, 0.6667, 0.406], ["Ga", 0.3333, 1.0, 0.406], ["Ga", 0.1667, 0.1667, 0.406], ["Ga", 0.3333, 0.5, 0.406], ["Ga", 0.5, 0.8333, 0.406], ["Ga", 0.5, 0.3333, 0.406], ["Ga", 0.6667, 0.6667, 0.406], ["Ga", 0.8333, 1.0, 0.406], ["Ga", 0.6667, 0.1667, 0.406], ["Ga", 0.8333, 0.5, 0.406], ["Ga", 0.0, 0.8333, 0.406], ["Ga", 1.0, 0.3333, 0.406], ["N", 0.0, 0.5, 0.3932], ["N", 0.1667, 0.8333, 0.3932], ["N", 0.0, 0.0, 0.3932], ["N", 0.1667, 0.3333, 0.3932], ["N", 0.3333, 0.6667, 0.3932], ["N", 0.3333, 0.1667, 0.3932], ["N", 0.5, 0.5, 0.3932], ["N", 0.6667, 0.8333, 0.3932], ["N", 0.5, 0.0, 0.3932], ["N", 0.6667, 0.3333, 0.3932], ["N", 0.8333, 0.6667, 0.3932], ["N", 0.8333, 0.1667, 0.3932], ["Ga", 0.0, 0.5, 0.354], ["Ga", 0.1667, 0.8333, 0.354], ["Ga", 0.0, 0.0, 0.354], ["Ga", 0.1667, 0.3333, 0.354], ["Ga", 0.3333, 0.6667, 0.354], ["Ga", 0.3333, 0.1667, 0.354], ["Ga", 0.5, 0.5, 0.354], ["Ga", 0.6667, 0.8333, 0.354], ["Ga", 0.5, 0.0, 0.354], ["Ga", 0.6667, 0.3333, 0.354], ["Ga", 0.8333, 0.6667, 0.354], ["Ga", 0.8333, 0.1667, 0.354], ["N", 0.1667, 0.6667, 0.3411], ["N", 0.3333, 1.0, 0.3411], ["N", 0.1667, 0.1667, 0.3411], ["N", 0.3333, 0.5, 0.3411], ["N", 0.5, 0.8333, 0.3411], ["N", 0.5, 0.3333, 0.3411], ["N", 0.6667, 0.6667, 0.3411], ["N", 0.8333, 1.0, 0.3411], ["N", 0.6667, 0.1667, 0.3411], ["N", 0.8333, 0.5, 0.3411], ["N", 0.0, 0.8333, 0.3411], ["N", 1.0, 0.3333, 0.3411], ["H", 0.3333, 1.0, 0.3207], ["H", 0.1667, 0.1667, 0.3207], ["H", 0.3333, 0.5, 0.3207], ["H", 0.5, 0.8333, 0.3207], ["H", 0.6667, 0.6667, 0.3207], ["H", 0.6667, 0.1667, 0.3207], ["H", 0.8333, 0.5, 0.3207], ["H", 0.0, 0.8333, 0.3207], ["H", 1.0, 0.3333, 0.3207], ["Ga", 0.0008, 0.4978, 0.0012], ["Ga", 0.161, 0.8294, 0.9999], ["Ga", 0.0003, 0.0003, 0.0015], ["Ga", 0.1645, 0.3375, 0.0007], ["Ga", 0.333, 0.6637, 0.0007], ["Ga", 0.3358, 0.1655, 0.0049], ["Ga", 0.4964, 0.507, 0.9977], ["Ga", 0.6659, 0.8322, 0.0009], ["Ga", 0.4993, 0.9989, 0.9991], ["Ga", 0.6719, 0.3339, 0.999], ["Ga", 0.8373, 0.6688, 0.9998], ["Ga", 0.8303, 0.1652, 0.0012], ["N", 0.1663, 0.6652, 0.0127], ["N", 0.3292, 0.996, 0.013], ["N", 0.1686, 0.169, 0.0117], ["N", 0.3315, 0.4972, 0.0142], ["N", 0.5008, 0.834, 0.0126], ["N", 0.5028, 0.3376, 0.01], ["N", 0.6681, 0.666, 0.0122], ["N", 0.8332, 0.0007, 0.0135], ["N", 0.6622, 0.1647, 0.0134], ["N", 0.8357, 0.502, 0.0132], ["N", 0.0002, 0.8365, 0.014], ["N", 0.9972, 0.3311, 0.0144], ["Ga", 0.1666, 0.6661, 0.0519], ["Ga", 0.3328, 0.9979, 0.0524], ["Ga", 0.1658, 0.1672, 0.0524], ["Ga", 0.3336, 0.4999, 0.0523], ["Ga", 0.5004, 0.8338, 0.0518], ["Ga", 0.5026, 0.3362, 0.0516], ["Ga", 0.6672, 0.6666, 0.0515], ["Ga", 0.8329, 0.0003, 0.0524], ["Ga", 0.666, 0.1663, 0.0519], ["Ga", 0.8341, 0.5006, 0.052], ["Ga", 0.9998, 0.8332, 0.0524], ["Ga", 0.9995, 0.3332, 0.0527], ["N", 0.0, 0.5, 0.0649], ["N", 0.1667, 0.8333, 0.0649], ["N", 0.0, 0.0, 0.0649], ["N", 0.1667, 0.3333, 0.0649], ["N", 0.3333, 0.6667, 0.0649], ["N", 0.3333, 0.1667, 0.0649], ["N", 0.5, 0.5, 0.0649], ["N", 0.6667, 0.8333, 0.0649], ["N", 0.5, 0.0, 0.0649], ["N", 0.6667, 0.3333, 0.0649], ["N", 0.8333, 0.6667, 0.0649], ["N", 0.8333, 0.1667, 0.0649], ["Ga", 0.0, 0.5, 0.1041], ["Ga", 0.1667, 0.8333, 0.1041], ["Ga", 0.0, 0.0, 0.1041], ["Ga", 0.1667, 0.3333, 0.1041], ["Ga", 0.3333, 0.6667, 0.1041], ["Ga", 0.3333, 0.1667, 0.1041], ["Ga", 0.5, 0.5, 0.1041], ["Ga", 0.6667, 0.8333, 0.1041], ["Ga", 0.5, 0.0, 0.1041], ["Ga", 0.6667, 0.3333, 0.1041], ["Ga", 0.8333, 0.6667, 0.1041], ["Ga", 0.8333, 0.1667, 0.1041], ["N", 0.1667, 0.6667, 0.1169], ["N", 0.3333, 1.0, 0.1169], ["N", 0.1667, 0.1667, 0.1169], ["N", 0.3333, 0.5, 0.1169], ["N", 0.5, 0.8333, 0.1169], ["N", 0.5, 0.3333, 0.1169], ["N", 0.6667, 0.6667, 0.1169], ["N", 0.8333, 1.0, 0.1169], ["N", 0.6667, 0.1667, 0.1169], ["N", 0.8333, 0.5, 0.1169], ["N", 0.0, 0.8333, 0.1169], ["N", 1.0, 0.3333, 0.1169], ["Ga", 0.1667, 0.6667, 0.1561], ["Ga", 0.3333, 1.0, 0.1561], ["Ga", 0.1667, 0.1667, 0.1561], ["Ga", 0.3333, 0.5, 0.1561], ["Ga", 0.5, 0.8333, 0.1561], ["Ga", 0.5, 0.3333, 0.1561], ["Ga", 0.6667, 0.6667, 0.1561], ["Ga", 0.8333, 1.0, 0.1561], ["Ga", 0.6667, 0.1667, 0.1561], ["Ga", 0.8333, 0.5, 0.1561], ["Ga", 0.0, 0.8333, 0.1561], ["Ga", 1.0, 0.3333, 0.1561], ["N", 0.0, 0.5, 0.1689], ["N", 0.1667, 0.8333, 0.1689], ["N", 0.0, 0.0, 0.1689], ["N", 0.1667, 0.3333, 0.1689], ["N", 0.3333, 0.6667, 0.1689], ["N", 0.3333, 0.1667, 0.1689], ["N", 0.5, 0.5, 0.1689], ["N", 0.6667, 0.8333, 0.1689], ["N", 0.5, 0.0, 0.1689], ["N", 0.6667, 0.3333, 0.1689], ["N", 0.8333, 0.6667, 0.1689], ["N", 0.8333, 0.1667, 0.1689], ["Ga", 0.0, 0.5, 0.2081], ["Ga", 0.1667, 0.8333, 0.2081], ["Ga", 0.0, 0.0, 0.2081], ["Ga", 0.1667, 0.3333, 0.2081], ["Ga", 0.3333, 0.6667, 0.2081], ["Ga", 0.3333, 0.1667, 0.2081], ["Ga", 0.5, 0.5, 0.2081], ["Ga", 0.6667, 0.8333, 0.2081], ["Ga", 0.5, 0.0, 0.2081], ["Ga", 0.6667, 0.3333, 0.2081], ["Ga", 0.8333, 0.6667, 0.2081], ["Ga", 0.8333, 0.1667, 0.2081], ["N", 0.1667, 0.6667, 0.2209], ["N", 0.3333, 1.0, 0.2209], ["N", 0.1667, 0.1667, 0.2209], ["N", 0.3333, 0.5, 0.2209], ["N", 0.5, 0.8333, 0.2209], ["N", 0.5, 0.3333, 0.2209], ["N", 0.6667, 0.6667, 0.2209], ["N", 0.8333, 1.0, 0.2209], ["N", 0.6667, 0.1667, 0.2209], ["N", 0.8333, 0.5, 0.2209], ["N", 0.0, 0.8333, 0.2209], ["N", 1.0, 0.3333, 0.2209], ["H", 0.3333, 1.0, 0.2414], ["H", 0.1667, 0.1667, 0.2414], ["H", 0.3333, 0.5, 0.2414], ["H", 0.5, 0.8333, 0.2414], ["H", 0.6667, 0.6667, 0.2414], ["H", 0.6667, 0.1667, 0.2414], ["H", 0.8333, 0.5, 0.2414], ["H", 0.0, 0.8333, 0.2414], ["H", 1.0, 0.3333, 0.2414], ["O", 0.4891, 0.5498, 0.9631], ["O", 0.1286, 0.7317, 0.8342], ["B", 0.672, 0.3213, 0.8302], ["O", 0.3477, 0.0128, 0.9268], ["B", 0.3115, 0.1248, 0.6297], ["O", 0.6762, 0.5589, 0.6656], ["O", 0.9782, 0.6521, 0.6092], ["O", 0.5245, 0.9468, 0.5977], ["O", 0.7929, 0.8158, 0.7379], ["O", 0.9768, 0.2368, 0.6377], ["O", 0.7074, 0.8643, 0.9631], ["O", 0.3341, 0.1779, 0.6897], ["B", 0.7006, 0.8592, 0.745], ["O", 0.2054, 0.1465, 0.7291], ["O", 0.8778, 0.7846, 0.6574], ["O", 0.0978, 0.2849, 0.7216], ["O", 0.6858, 0.3009, 0.7395], ["O", 0.1407, 0.3203, 0.5986], ["B", 0.7038, 0.9676, 0.6812], ["O", 0.0299, 0.1828, 0.905], ["B", 0.9991, 0.6396, 0.8251], ["B", 0.844, 0.8844, 0.6611], ["O", 0.9861, 0.7036, 0.7596], ["B", 0.1107, 0.7461, 0.6164], ["O", 0.1125, 0.1246, 0.8634], ["O", 0.5916, 0.943, 0.6962], ["B", 0.3097, 0.5494, 0.7931], ["B", 0.171, 0.0434, 0.8695], ["O", 0.735, 0.862, 0.6779], ["O", 0.4236, 0.7538, 0.8864], ["B", 0.9221, 0.9036, 0.7282], ["B", 0.6808, 0.2652, 0.6665], ["O", 0.2151, 0.526, 0.7127], ["O", 0.1257, 0.8013, 0.9644], ["B", 0.497, 0.8142, 0.5994], ["O", 0.9612, 0.0418, 0.7249], ["O", 0.4737, 0.021, 0.9646], ["B", 0.0799, 0.3985, 0.9506], ["O", 0.9829, 0.541, 0.8067], ["B", 0.4696, 0.7202, 0.8272], ["O", 0.5849, 0.655, 0.6333], ["O", 0.3727, 0.695, 0.5972], ["O", 0.8287, 0.1937, 0.9646], ["B", 0.1833, 0.837, 0.8524], ["B", 0.1485, 0.9873, 0.6088], ["O", 0.4235, 0.4414, 0.7301], ["O", 0.6592, 0.2162, 0.6407], ["B", 0.5692, 0.1724, 0.8682], ["O", 0.2888, 0.8509, 0.869], ["O", 0.4479, 0.5109, 0.6691], ["O", 0.342, 0.656, 0.965], ["B", 0.43, 0.9691, 0.9396], ["B", 0.6548, 0.6998, 0.6096], ["O", 0.1735, 0.8656, 0.6], ["B", 0.5709, 0.5752, 0.6552], ["B", 0.3267, 0.1731, 0.7171], ["O", 0.2995, 0.1272, 0.6011], ["B", 0.3631, 0.0693, 0.9022], ["B", 0.2803, 0.653, 0.7001], ["B", 0.0923, 0.3292, 0.9046], ["O", 0.3931, 0.4224, 0.5951], ["O", 0.4333, 0.6377, 0.8045], ["O", 0.0343, 0.9845, 0.5983], ["B", 0.3652, 0.7833, 0.8657], ["B", 0.0411, 0.62, 0.7506], ["O", 0.7993, 0.0728, 0.837], ["O", 0.977, 0.5767, 0.8864], ["O", 0.3078, 0.4783, 0.7702], ["O", 0.7891, 0.4421, 0.6233], ["O", 0.3767, 0.7439, 0.8403], ["B", 0.9989, 0.2379, 0.6108], ["O", 0.1489, 0.3503, 0.9646], ["B", 0.513, 0.8387, 0.7146], ["B", 0.3138, 0.4185, 0.6622], ["O", 0.9671, 0.4423, 0.5962], ["B", 0.7272, 0.1417, 0.8403], ["B", 0.439, 0.1999, 0.6727], ["B", 0.8389, 0.93, 0.9601], ["B", 0.9125, 0.5074, 0.6104], ["B", 0.6878, 0.3017, 0.6193], ["O", 0.984, 0.4399, 0.9626], ["O", 0.4561, 0.6611, 0.9254], ["O", 0.0886, 0.4141, 0.9235], ["B", 0.7108, 0.194, 0.7473], ["O", 0.6176, 0.2588, 0.5963], ["O", 0.8994, 0.1183, 0.7941], ["O", 0.5636, 0.221, 0.6824], ["O", 0.5828, 0.2787, 0.852], ["O", 0.8851, 0.6466, 0.833], ["O", 0.1583, 0.358, 0.8796], ["O", 0.1386, 0.9322, 0.8533], ["B", 0.8451, 0.0295, 0.8157], ["O", 0.0622, 0.6597, 0.7234], ["O", 0.1867, 0.0133, 0.6367], ["O", 0.6882, 0.647, 0.8164], ["O", 0.8261, 0.2005, 0.7576], ["O", 0.0055, 0.8506, 0.7204], ["O", 0.2533, 0.0774, 0.8915], ["O", 0.872, 0.6891, 0.964], ["B", 0.7554, 0.5752, 0.8215], ["B", 0.8168, 0.6483, 0.6652], ["O", 0.0787, 0.5404, 0.7643], ["B", 0.989, 0.6542, 0.905], ["O", 0.894, 0.1558, 0.5946], ["O", 0.7866, 0.0955, 0.6689], ["O", 0.6407, 0.1036, 0.8622], ["B", 0.8377, 0.3198, 0.9619], ["O", 0.4925, 0.1356, 0.8907], ["O", 0.6915, 0.4348, 0.8164], ["B", 0.4444, 0.7664, 0.9135], ["B", 0.081, 0.5327, 0.7919], ["B", 0.0126, 0.7467, 0.7327], ["O", 0.6063, 0.789, 0.8342], ["O", 0.907, 0.6072, 0.6734], ["O", 0.1815, 0.7305, 0.6366], ["B", 0.9992, 0.7425, 0.9523], ["O", 0.5728, 0.7966, 0.7335], ["O", 0.9209, 0.0091, 0.6486], ["O", 0.6242, 0.7987, 0.5969], ["O", 0.2666, 0.6728, 0.6734], ["O", 0.4196, 0.2094, 0.6455], ["O", 0.9705, 0.9955, 0.9634], ["O", 0.4247, 0.1715, 0.7332], ["O", 0.2107, 0.3621, 0.6807], ["O", 0.74, 0.6616, 0.5984], ["O", 0.3712, 0.7684, 0.7143], ["O", 0.4659, 0.8812, 0.9276], ["O", 0.0374, 0.5081, 0.6598], ["B", 0.0919, 0.1592, 0.7239], ["B", 0.9124, 0.4874, 0.6696], ["O", 0.1863, 0.5232, 0.8038], ["O", 0.8074, 0.3594, 0.6767], ["O", 0.7358, 0.2448, 0.8233], ["B", 0.1795, 0.3943, 0.705], ["B", 0.7119, 0.7778, 0.822], ["B", 0.1014, 0.2125, 0.8804], ["B", 0.4295, 0.6212, 0.9518], ["B", 0.2795, 0.3788, 0.6104], ["B", 0.8226, 0.0908, 0.7713], ["O", 0.8308, 0.8988, 0.8152], ["O", 0.7318, 0.9556, 0.7645], ["O", 0.2736, 0.3695, 0.637], ["O", 0.0005, 0.7391, 0.924], ["B", 0.1575, 0.6355, 0.6566], ["O", 0.5767, 0.0774, 0.7437], ["B", 0.3726, 0.4665, 0.7496], ["B", 0.8936, 0.1162, 0.6516], ["B", 0.5498, 0.1851, 0.7364], ["O", 0.7364, 0.3518, 0.9645]]}, "structure_after_r2scan": {"lattice_angstrom": [[9.567, 5.524, 0.0], [-9.567, 5.524, 0.0], [0.0, 0.0, 49.918]], "sites_fractional": [["Ga", 0.9997, 0.4977, 0.5606], ["Ga", 0.1665, 0.8372, 0.5623], ["Ga", 0.0049, 0.0013, 0.5639], ["Ga", 0.164, 0.333, 0.5596], ["Ga", 0.3357, 0.6696, 0.5609], ["Ga", 0.3378, 0.17, 0.5633], ["Ga", 0.4882, 0.4939, 0.5619], ["Ga", 0.6656, 0.8316, 0.5584], ["Ga", 0.5058, 0.0001, 0.563], ["Ga", 0.6677, 0.33, 0.5628], ["Ga", 0.823, 0.6698, 0.5641], ["Ga", 0.8419, 0.1677, 0.562], ["N", 0.1668, 0.67, 0.5502], ["N", 0.3376, 0.0027, 0.5503], ["N", 0.1706, 0.1683, 0.5495], ["N", 0.3281, 0.501, 0.5479], ["N", 0.5008, 0.8346, 0.5469], ["N", 0.5017, 0.3333, 0.5499], ["N", 0.6562, 0.6594, 0.5482], ["N", 0.8371, 0.9969, 0.5495], ["N", 0.6726, 0.1653, 0.5495], ["N", 0.8309, 0.5039, 0.551], ["N", 0.9959, 0.8292, 0.55], ["N", 0.0009, 0.335, 0.5471], ["Ga", 0.167, 0.6675, 0.5104], ["Ga", 0.3346, 0.0008, 0.5108], ["Ga", 0.1672, 0.1663, 0.5104], ["Ga", 0.333, 0.5006, 0.5095], ["Ga", 0.4999, 0.8339, 0.5091], ["Ga", 0.5, 0.333, 0.5106], ["Ga", 0.6653, 0.6649, 0.5097], ["Ga", 0.8348, 0.0002, 0.5102], ["Ga", 0.6675, 0.166, 0.5105], ["Ga", 0.8322, 0.501, 0.511], ["Ga", 0.9988, 0.8324, 0.5108], ["Ga", 1.0, 0.3334, 0.5091], ["N", 0.0, 0.5, 0.4972], ["N", 0.1667, 0.8333, 0.4972], ["N", 0.0, 0.0, 0.4972], ["N", 0.1667, 0.3333, 0.4972], ["N", 0.3333, 0.6667, 0.4972], ["N", 0.3333, 0.1667, 0.4972], ["N", 0.5, 0.5, 0.4972], ["N", 0.6667, 0.8333, 0.4972], ["N", 0.5, 0.0, 0.4972], ["N", 0.6667, 0.3333, 0.4972], ["N", 0.8333, 0.6667, 0.4972], ["N", 0.8333, 0.1667, 0.4972], ["Ga", 0.0, 0.5, 0.458], ["Ga", 0.1667, 0.8333, 0.458], ["Ga", 0.0, 0.0, 0.458], ["Ga", 0.1667, 0.3333, 0.458], ["Ga", 0.3333, 0.6667, 0.458], ["Ga", 0.3333, 0.1667, 0.458], ["Ga", 0.5, 0.5, 0.458], ["Ga", 0.6667, 0.8333, 0.458], ["Ga", 0.5, 0.0, 0.458], ["Ga", 0.6667, 0.3333, 0.458], ["Ga", 0.8333, 0.6667, 0.458], ["Ga", 0.8333, 0.1667, 0.458], ["N", 0.1667, 0.6667, 0.4452], ["N", 0.3333, 1.0, 0.4452], ["N", 0.1667, 0.1667, 0.4452], ["N", 0.3333, 0.5, 0.4452], ["N", 0.5, 0.8333, 0.4452], ["N", 0.5, 0.3333, 0.4452], ["N", 0.6667, 0.6667, 0.4452], ["N", 0.8333, 1.0, 0.4452], ["N", 0.6667, 0.1667, 0.4452], ["N", 0.8333, 0.5, 0.4452], ["N", 0.0, 0.8333, 0.4452], ["N", 1.0, 0.3333, 0.4452], ["Ga", 0.1667, 0.6667, 0.406], ["Ga", 0.3333, 1.0, 0.406], ["Ga", 0.1667, 0.1667, 0.406], ["Ga", 0.3333, 0.5, 0.406], ["Ga", 0.5, 0.8333, 0.406], ["Ga", 0.5, 0.3333, 0.406], ["Ga", 0.6667, 0.6667, 0.406], ["Ga", 0.8333, 1.0, 0.406], ["Ga", 0.6667, 0.1667, 0.406], ["Ga", 0.8333, 0.5, 0.406], ["Ga", 0.0, 0.8333, 0.406], ["Ga", 1.0, 0.3333, 0.406], ["N", 0.0, 0.5, 0.3932], ["N", 0.1667, 0.8333, 0.3932], ["N", 0.0, 0.0, 0.3932], ["N", 0.1667, 0.3333, 0.3932], ["N", 0.3333, 0.6667, 0.3932], ["N", 0.3333, 0.1667, 0.3932], ["N", 0.5, 0.5, 0.3932], ["N", 0.6667, 0.8333, 0.3932], ["N", 0.5, 0.0, 0.3932], ["N", 0.6667, 0.3333, 0.3932], ["N", 0.8333, 0.6667, 0.3932], ["N", 0.8333, 0.1667, 0.3932], ["Ga", 0.0, 0.5, 0.354], ["Ga", 0.1667, 0.8333, 0.354], ["Ga", 0.0, 0.0, 0.354], ["Ga", 0.1667, 0.3333, 0.354], ["Ga", 0.3333, 0.6667, 0.354], ["Ga", 0.3333, 0.1667, 0.354], ["Ga", 0.5, 0.5, 0.354], ["Ga", 0.6667, 0.8333, 0.354], ["Ga", 0.5, 0.0, 0.354], ["Ga", 0.6667, 0.3333, 0.354], ["Ga", 0.8333, 0.6667, 0.354], ["Ga", 0.8333, 0.1667, 0.354], ["N", 0.1667, 0.6667, 0.3411], ["N", 0.3333, 1.0, 0.3411], ["N", 0.1667, 0.1667, 0.3411], ["N", 0.3333, 0.5, 0.3411], ["N", 0.5, 0.8333, 0.3411], ["N", 0.5, 0.3333, 0.3411], ["N", 0.6667, 0.6667, 0.3411], ["N", 0.8333, 1.0, 0.3411], ["N", 0.6667, 0.1667, 0.3411], ["N", 0.8333, 0.5, 0.3411], ["N", 0.0, 0.8333, 0.3411], ["N", 1.0, 0.3333, 0.3411], ["H", 0.3333, 1.0, 0.3207], ["H", 0.1667, 0.1667, 0.3207], ["H", 0.3333, 0.5, 0.3207], ["H", 0.5, 0.8333, 0.3207], ["H", 0.6667, 0.6667, 0.3207], ["H", 0.6667, 0.1667, 0.3207], ["H", 0.8333, 0.5, 0.3207], ["H", 0.0, 0.8333, 0.3207], ["H", 1.0, 0.3333, 0.3207], ["Ga", 0.9999, 0.4969, 0.0011], ["Ga", 0.161, 0.8293, 0.9996], ["Ga", 0.0007, 0.0002, 0.0013], ["Ga", 0.1646, 0.3377, 0.0004], ["Ga", 0.3321, 0.6628, 0.0002], ["Ga", 0.3357, 0.1643, 0.0044], ["Ga", 0.4962, 0.506, 0.9979], ["Ga", 0.6663, 0.8322, 0.0006], ["Ga", 0.4986, 0.0003, 0.999], ["Ga", 0.6706, 0.3327, 0.9989], ["Ga", 0.8373, 0.6679, 0.9993], ["Ga", 0.8303, 0.1652, 0.0011], ["N", 0.1659, 0.6646, 0.0126], ["N", 0.3282, 0.9951, 0.0133], ["N", 0.1686, 0.1688, 0.0116], ["N", 0.3316, 0.4971, 0.0142], ["N", 0.5007, 0.8342, 0.012], ["N", 0.5024, 0.3368, 0.0101], ["N", 0.6686, 0.6662, 0.0121], ["N", 0.8335, 0.0008, 0.0133], ["N", 0.6623, 0.1644, 0.0135], ["N", 0.8352, 0.5013, 0.013], ["N", 0.9998, 0.836, 0.0138], ["N", 0.9971, 0.3308, 0.0144], ["Ga", 0.1665, 0.666, 0.0518], ["Ga", 0.3325, 0.9977, 0.0524], ["Ga", 0.1659, 0.1673, 0.0522], ["Ga", 0.3333, 0.4998, 0.0522], ["Ga", 0.5002, 0.8338, 0.0515], ["Ga", 0.5024, 0.336, 0.0515], ["Ga", 0.6674, 0.6666, 0.0514], ["Ga", 0.8329, 0.0004, 0.0523], ["Ga", 0.666, 0.1663, 0.0519], ["Ga", 0.8341, 0.5007, 0.0518], ["Ga", 0.9998, 0.8331, 0.0522], ["Ga", 0.9995, 0.3332, 0.0526], ["N", 0.0, 0.5, 0.0649], ["N", 0.1667, 0.8333, 0.0649], ["N", 0.0, 0.0, 0.0649], ["N", 0.1667, 0.3333, 0.0649], ["N", 0.3333, 0.6667, 0.0649], ["N", 0.3333, 0.1667, 0.0649], ["N", 0.5, 0.5, 0.0649], ["N", 0.6667, 0.8333, 0.0649], ["N", 0.5, 0.0, 0.0649], ["N", 0.6667, 0.3333, 0.0649], ["N", 0.8333, 0.6667, 0.0649], ["N", 0.8333, 0.1667, 0.0649], ["Ga", 0.0, 0.5, 0.1041], ["Ga", 0.1667, 0.8333, 0.1041], ["Ga", 0.0, 0.0, 0.1041], ["Ga", 0.1667, 0.3333, 0.1041], ["Ga", 0.3333, 0.6667, 0.1041], ["Ga", 0.3333, 0.1667, 0.1041], ["Ga", 0.5, 0.5, 0.1041], ["Ga", 0.6667, 0.8333, 0.1041], ["Ga", 0.5, 0.0, 0.1041], ["Ga", 0.6667, 0.3333, 0.1041], ["Ga", 0.8333, 0.6667, 0.1041], ["Ga", 0.8333, 0.1667, 0.1041], ["N", 0.1667, 0.6667, 0.1169], ["N", 0.3333, 1.0, 0.1169], ["N", 0.1667, 0.1667, 0.1169], ["N", 0.3333, 0.5, 0.1169], ["N", 0.5, 0.8333, 0.1169], ["N", 0.5, 0.3333, 0.1169], ["N", 0.6667, 0.6667, 0.1169], ["N", 0.8333, 1.0, 0.1169], ["N", 0.6667, 0.1667, 0.1169], ["N", 0.8333, 0.5, 0.1169], ["N", 0.0, 0.8333, 0.1169], ["N", 1.0, 0.3333, 0.1169], ["Ga", 0.1667, 0.6667, 0.1561], ["Ga", 0.3333, 1.0, 0.1561], ["Ga", 0.1667, 0.1667, 0.1561], ["Ga", 0.3333, 0.5, 0.1561], ["Ga", 0.5, 0.8333, 0.1561], ["Ga", 0.5, 0.3333, 0.1561], ["Ga", 0.6667, 0.6667, 0.1561], ["Ga", 0.8333, 1.0, 0.1561], ["Ga", 0.6667, 0.1667, 0.1561], ["Ga", 0.8333, 0.5, 0.1561], ["Ga", 0.0, 0.8333, 0.1561], ["Ga", 1.0, 0.3333, 0.1561], ["N", 0.0, 0.5, 0.1689], ["N", 0.1667, 0.8333, 0.1689], ["N", 0.0, 0.0, 0.1689], ["N", 0.1667, 0.3333, 0.1689], ["N", 0.3333, 0.6667, 0.1689], ["N", 0.3333, 0.1667, 0.1689], ["N", 0.5, 0.5, 0.1689], ["N", 0.6667, 0.8333, 0.1689], ["N", 0.5, 0.0, 0.1689], ["N", 0.6667, 0.3333, 0.1689], ["N", 0.8333, 0.6667, 0.1689], ["N", 0.8333, 0.1667, 0.1689], ["Ga", 0.0, 0.5, 0.2081], ["Ga", 0.1667, 0.8333, 0.2081], ["Ga", 0.0, 0.0, 0.2081], ["Ga", 0.1667, 0.3333, 0.2081], ["Ga", 0.3333, 0.6667, 0.2081], ["Ga", 0.3333, 0.1667, 0.2081], ["Ga", 0.5, 0.5, 0.2081], ["Ga", 0.6667, 0.8333, 0.2081], ["Ga", 0.5, 0.0, 0.2081], ["Ga", 0.6667, 0.3333, 0.2081], ["Ga", 0.8333, 0.6667, 0.2081], ["Ga", 0.8333, 0.1667, 0.2081], ["N", 0.1667, 0.6667, 0.2209], ["N", 0.3333, 1.0, 0.2209], ["N", 0.1667, 0.1667, 0.2209], ["N", 0.3333, 0.5, 0.2209], ["N", 0.5, 0.8333, 0.2209], ["N", 0.5, 0.3333, 0.2209], ["N", 0.6667, 0.6667, 0.2209], ["N", 0.8333, 1.0, 0.2209], ["N", 0.6667, 0.1667, 0.2209], ["N", 0.8333, 0.5, 0.2209], ["N", 0.0, 0.8333, 0.2209], ["N", 1.0, 0.3333, 0.2209], ["H", 0.3333, 1.0, 0.2414], ["H", 0.1667, 0.1667, 0.2414], ["H", 0.3333, 0.5, 0.2414], ["H", 0.5, 0.8333, 0.2414], ["H", 0.6667, 0.6667, 0.2414], ["H", 0.6667, 0.1667, 0.2414], ["H", 0.8333, 0.5, 0.2414], ["H", 0.0, 0.8333, 0.2414], ["H", 1.0, 0.3333, 0.2414], ["O", 0.4885, 0.5461, 0.9631], ["O", 0.2101, 0.7994, 0.8324], ["B", 0.7456, 0.3789, 0.844], ["O", 0.3575, 0.0113, 0.9243], ["B", 0.3294, 0.1445, 0.6294], ["O", 0.7161, 0.5986, 0.666], ["O", 0.0085, 0.6676, 0.61], ["O", 0.5292, 0.9522, 0.5973], ["O", 0.85, 0.864, 0.736], ["O", 0.0053, 0.2811, 0.6367], ["O", 0.7092, 0.8605, 0.9629], ["O", 0.3527, 0.2, 0.6896], ["B", 0.7568, 0.8907, 0.749], ["O", 0.2553, 0.1987, 0.7316], ["O", 0.9054, 0.8262, 0.6544], ["O", 0.1569, 0.344, 0.7249], ["O", 0.693, 0.281, 0.7387], ["O", 0.1659, 0.3459, 0.5982], ["B", 0.7789, 0.0333, 0.6874], ["O", 0.1137, 0.2178, 0.9075], ["B", 0.0764, 0.709, 0.8249], ["B", 0.8825, 0.9316, 0.6603], ["O", 0.0782, 0.7952, 0.7577], ["B", 0.1393, 0.7637, 0.6176], ["O", 0.1922, 0.1883, 0.8624], ["O", 0.6881, 0.0175, 0.7072], ["B", 0.3638, 0.584, 0.7953], ["B", 0.2557, 0.1104, 0.8679], ["O", 0.7903, 0.9184, 0.6803], ["O", 0.4727, 0.7944, 0.8889], ["B", 0.9775, 0.96, 0.7268], ["B", 0.7087, 0.3143, 0.6673], ["O", 0.3004, 0.584, 0.7143], ["O", 0.1278, 0.801, 0.9641], ["B", 0.5028, 0.8203, 0.5994], ["O", 0.012, 0.0979, 0.7255], ["O", 0.4667, 0.0353, 0.9654], ["B", 0.076, 0.3973, 0.9508], ["O", 0.0538, 0.6211, 0.8039], ["B", 0.5286, 0.7635, 0.8274], ["O", 0.6088, 0.6787, 0.6342], ["O", 0.3789, 0.7005, 0.597], ["O", 0.8255, 0.1913, 0.9646], ["B", 0.2676, 0.9059, 0.8503], ["B", 0.1695, 0.0012, 0.609], ["O", 0.5086, 0.476, 0.7395], ["O", 0.688, 0.2481, 0.6428], ["B", 0.6462, 0.2196, 0.8797], ["O", 0.3668, 0.9123, 0.8679], ["O", 0.4811, 0.523, 0.6693], ["O", 0.3354, 0.6455, 0.9647], ["B", 0.4349, 0.975, 0.9407], ["B", 0.6719, 0.7173, 0.6099], ["O", 0.197, 0.8804, 0.6002], ["B", 0.6035, 0.6009, 0.6559], ["B", 0.353, 0.1881, 0.717], ["O", 0.316, 0.1424, 0.6008], ["B", 0.4179, 0.104, 0.9039], ["B", 0.3547, 0.7024, 0.6991], ["B", 0.1122, 0.3431, 0.9053], ["O", 0.4188, 0.4492, 0.5965], ["O", 0.4895, 0.6683, 0.8068], ["O", 0.053, 0.9925, 0.5981], ["B", 0.4266, 0.8282, 0.8667], ["B", 0.1325, 0.711, 0.7491], ["O", 0.895, 0.1469, 0.8489], ["O", 0.878, 0.5095, 0.8916], ["O", 0.3567, 0.4959, 0.775], ["O", 0.8069, 0.466, 0.6222], ["O", 0.434, 0.7752, 0.8426], ["B", 0.0243, 0.2687, 0.6101], ["O", 0.1458, 0.3492, 0.9646], ["B", 0.5879, 0.891, 0.7188], ["B", 0.344, 0.4603, 0.6623], ["O", 0.9812, 0.4523, 0.5963], ["B", 0.8249, 0.2183, 0.8536], ["B", 0.4599, 0.236, 0.6722], ["B", 0.8402, 0.9268, 0.9597], ["B", 0.9331, 0.5237, 0.6105], ["B", 0.7085, 0.3234, 0.6201], ["O", 0.9799, 0.4374, 0.9629], ["O", 0.4624, 0.6644, 0.9259], ["O", 0.0801, 0.4122, 0.9237], ["B", 0.7152, 0.1836, 0.7524], ["O", 0.6372, 0.2707, 0.5974], ["O", 0.9134, 0.1538, 0.8024], ["O", 0.5902, 0.2794, 0.6818], ["O", 0.6375, 0.3093, 0.862], ["O", 0.9696, 0.7102, 0.8379], ["O", 0.1508, 0.3778, 0.8786], ["O", 0.2283, 0.0045, 0.8505], ["B", 0.9065, 0.0869, 0.8259], ["O", 0.1454, 0.7407, 0.7214], ["O", 0.2074, 0.0307, 0.6368], ["O", 0.7595, 0.7069, 0.8286], ["O", 0.8325, 0.1951, 0.7624], ["O", 0.065, 0.9149, 0.717], ["O", 0.3404, 0.1452, 0.8893], ["O", 0.8735, 0.6847, 0.9635], ["B", 0.8295, 0.6356, 0.8326], ["B", 0.8546, 0.6937, 0.6638], ["O", 0.1686, 0.6305, 0.763], ["B", 0.9355, 0.6029, 0.9081], ["O", 0.9235, 0.1746, 0.5942], ["O", 0.8564, 0.1587, 0.6743], ["O", 0.7422, 0.1766, 0.876], ["B", 0.833, 0.3169, 0.9619], ["O", 0.5592, 0.1635, 0.9011], ["O", 0.757, 0.4939, 0.8318], ["B", 0.4663, 0.7823, 0.9161], ["B", 0.1543, 0.6092, 0.7904], ["B", 0.0916, 0.8252, 0.7302], ["O", 0.6667, 0.8557, 0.8314], ["O", 0.9515, 0.6592, 0.6709], ["O", 0.212, 0.7545, 0.6382], ["B", 0.0012, 0.7314, 0.9521], ["O", 0.6238, 0.8355, 0.7395], ["O", 0.9524, 0.0538, 0.6465], ["O", 0.631, 0.8067, 0.5965], ["O", 0.3168, 0.705, 0.673], ["O", 0.4359, 0.2374, 0.6447], ["O", 0.9714, 0.9933, 0.9632], ["O", 0.434, 0.1472, 0.7303], ["O", 0.2451, 0.4051, 0.6817], ["O", 0.7599, 0.6833, 0.5983], ["O", 0.4579, 0.8276, 0.7084], ["O", 0.476, 0.8823, 0.9335], ["O", 0.0764, 0.5461, 0.6657], ["B", 0.1432, 0.2147, 0.7263], ["B", 0.9493, 0.534, 0.6712], ["O", 0.2443, 0.5797, 0.8033], ["O", 0.8354, 0.4099, 0.6769], ["O", 0.8291, 0.3222, 0.8376], ["B", 0.2363, 0.4465, 0.7069], ["B", 0.7821, 0.8401, 0.8287], ["B", 0.1559, 0.2532, 0.8805], ["B", 0.4286, 0.6171, 0.9519], ["B", 0.3046, 0.4198, 0.6106], ["B", 0.8471, 0.1027, 0.7787], ["O", 0.9067, 0.9618, 0.8268], ["O", 0.7977, 0.9668, 0.7721], ["O", 0.296, 0.4405, 0.6368], ["O", 0.0046, 0.706, 0.9245], ["B", 0.1972, 0.6668, 0.6592], ["O", 0.5766, 0.0706, 0.7539], ["B", 0.4397, 0.4901, 0.757], ["B", 0.9373, 0.1662, 0.6527], ["B", 0.5555, 0.1684, 0.7394], ["O", 0.7319, 0.3488, 0.9643]]}, "definitions": "The barrier for holes is the channel's valence edge less the insulator's, and that for electrons is the insulator's conduction edge less the channel's. By our own rule, the glass's valence edge passes over one filled level for every 20 anions, which in oxides usually puts it 0.2 to 0.7 eV under the highest, and with nitrogen can put it further. Its conduction edge passes over up to as many empty levels that are spread over fewer than ten atoms.", "run_times": ["r²SCAN and HSE06 on the channel's crystal (4 atoms): 11 s on 16 vCPUs (Intel Xeon).", "melt, quench and vibrations of the glass with PET-MAD, 6 runs (130 atoms): 1,594 to 1,760 s each on 4 vCPUs (Intel Xeon).", "r²SCAN relaxation of the glass in the DFT code, 6 runs (130 atoms): 505 to 1,236 s each on 16 vCPUs (AMD EPYC, Intel Xeon).", "levels of the glass in the DFT code, once with HSE06 and twice with dielectric-dependent PBE0, 6 runs (130 atoms): 222 to 370 s each on 16 vCPUs (AMD EPYC, Intel Xeon).", "melt and quench of the insulator on the channel with PET-MAD, 10 runs (317 atoms): 855 to 2,147 s each on 16 vCPUs (AMD EPYC, Intel Xeon).", "r²SCAN relaxation of the stack in the DFT code, 10 runs (407 atoms): 371 to 999 s each on 16 vCPUs (AMD EPYC, Intel Xeon)."]}